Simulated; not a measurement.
{"formula": "SeO2", "space_group": "P4_2/mbc", "property": "large polarons", "method": {"name": "r²SCAN+rVV10, by Fröhlich's model and Feynman's solution of it, from the band masses, the Born charges and the vibrations at Γ, with the response to a field in r²SCAN", "program": "dft", "known_error": "In our tests on six simple semiconductors and halides, the electrons' coupling lay within 20% of the value that follows from measurements in five (listed by Devreese, arXiv:cond-mat/0004497) and was half of it in CuCl (whose measured phonon we took from memory), and holes, edges of d or f bands and compounds of Pb, Bi or Po weren't tested."}, "notes": ["Spin–orbit coupling is left out. Where the edge is made of the p, d or f levels of Se, it can change a mass severalfold, and the other values change with the mass.", "Masses are in electron masses, at the polar phonons' energy from each band edge, and α is the Fröhlich coupling. The model leaves out short-range forces, which can trap a carrier whatever its α.", "The remaining notes are on the crystal's structure and ground state.", "The gap in r²SCAN+rVV10 is typically 20 to 30% too narrow, by our tests."], "values": {"electron_frohlich_coupling": 1.83, "electron_polaron_binding_meV": 123, "electron_polaron_mass_m_e": 1.1, "hole_frohlich_coupling": 2.74, "hole_polaron_binding_meV": 187, "hole_polaron_mass_m_e": 2.8, "mean_longitudinal_polar_phonon_meV": 66}, "structure": {"cell": {"a": 8.283, "c": 5.065}, "sites": [["Se", "8h", 0.1352, 0.207, 0], ["O", "8g", 0.3622, 0.8622, 0.25], ["O", "8h", 0.0586, 0.8278, 0]], "relaxed_in": "r²SCAN+rVV10", "starting_structure": "a calculated one from the Materials Project"}, "ground_state": {"method": "r²SCAN+rVV10", "program": "dft", "energy_above_hull_meV_per_atom": 0, "magnetic_order": "none"}, "notes_on_the_results": {"notes": ["ε∞ is 3.92 and ε₀ is 9.90, and 1/ε∞ − 1/ε₀, as a mean over directions, is 0.144. The longitudinal polar modes that screen most lie between 39 and 114 meV.", "Electrons, at M: the conductivity mass is 0.68, and α uses ⟨√m⟩² = 0.77, over 2 bands. Summed over the polar modes, α is 1.83, and with a mean phonon of 66 meV the length √(ħ/2mω) is 8.7 Å. The polaron is bound by 123 meV, and its mass is 1.1. With the band's anisotropy, the coupling is taken to add to the polaron's mass as α = 2.30 would in a round band. The bands' mixing, which is left out, would make the polaron heavier. By direction and band, the masses run from about 0.34 to 2.1 or more, so one mass stands for them only roughly. Another valley, 0.08 eV further from the gap, is left out.", "Holes, at Z: the conductivity mass is 1.6, and α uses ⟨√m⟩² = 1.6, over 2 bands. Summed over the polar modes, α is 2.74, and with a mean phonon of 66 meV the length √(ħ/2mω) is 6.0 Å. The polaron is bound by 187 meV, and its mass is 2.8. The bands' mixing, which is left out, would make the polaron heavier.", "The remaining notes are on the crystal's structure and ground state.", "The crystal's relaxation began in space group Pbam with 24 atoms in the primitive cell, and ended within 0.03 Å of the higher symmetry of space group P4_2/mbc."]}, "run_times": {"this_property": ["r²SCAN+rVV10 finite-difference Γ-point phonons with their ground state (24 atoms, 24 k-points): 5.6 min on 16 vCPUs (AMD EPYC).", "r²SCAN DFPT permittivity and Born charges with their ground state (24 atoms, 24 k-points, 96-point k-mesh for the field's response in a reduced basis): 4.7 min on 16 vCPUs (AMD EPYC).", "r²SCAN+rVV10 single point with band energies, 3 runs (24 atoms, 24 k-points): from 9 s (bands at 14 k-points) to 23 s (bands at 56 k-points) on 16 vCPUs, summing to 45 s.", "r²SCAN+rVV10 single point with band energies, 2 runs (24 atoms, 24 k-points, bands at 4 k-points): 17 to 19 s each on 4 vCPUs (AMD EPYC).", "Together these used 3.0 vCPU-hours."]}}